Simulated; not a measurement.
{"formula": "C14H11Cl2N", "space_group": "P2_1", "property": "effective masses", "method": {"name": "r²SCAN+rVV10 without spin–orbit coupling or phonons, as the bare bands' conductivity masses, averaged over each edge's carriers at 300 K", "program": "The DFT code and BoltzTraP2 26.3.1"}, "notes": ["A carrier's mass is the harmonic mean over directions.", "The distance to the next band is the least at one k-point, among the states within 0.1 eV of the edge.", "Values are capped at 50 mₑ. A heavier mass is only rough, and the interpolation's noise can make it far too light.", "Coordinates of k are in the reciprocal axes of the conventional cell.", "The remaining notes are on the crystal's structure and ground state.", "In a crystal of molecules, the gap in r²SCAN+rVV10 was typically 35 to 45% narrower than by G₀W₀ in our tests."], "structure": {"cell": {"a": 9.984, "b": 4.656, "c": 12.555, "beta": 97.47}, "sites": [["C", "2a", 0.0137, 0, 0.248], ["C", "2a", 0.0864, 0.7108, 0.7951], ["C", "2a", 0.1006, 0.7975, 0.903], ["C", "2a", 0.1784, 0.6556, 0.2377], ["C", "2a", 0.1751, 0.5367, 0.3401], ["C", "2a", 0.1717, 0.8425, 0.7292], ["C", "2a", 0.1946, 1.0008, 0.9435], ["C", "2a", 0.2722, 0.3407, 0.3823], ["C", "2a", 0.279, 0.5611, 0.1785], ["C", "2a", 0.2693, 0.0416, 0.768], ["C", "2a", 0.2798, 0.1174, 0.8756], ["C", "2a", 0.3759, 0.3649, 0.2213], ["C", "2a", 0.3754, 0.2529, 0.3243], ["C", "2a", 0.4798, 0.0407, 0.3704], ["H", "2a", 0.0247, 0.9735, 0.3351], ["H", "2a", 0.0348, 0.7022, 0.9556], ["H", "2a", 0.0937, 0.59, 0.3859], ["H", "2a", 0.202, 0.0663, 0.0269], ["H", "2a", 0.267, 0.2507, 0.4615], ["H", "2a", 0.2816, 0.6462, 0.0985], ["H", "2a", 0.3357, 0.1336, 0.7156], ["H", "2a", 0.4537, 0.2977, 0.1738], ["H", "2a", 0.4383, 0.8228, 0.3665], ["H", "2a", 0.4335, 0.5435, 0.6742], ["H", "2a", 0.5157, 0.0873, 0.4546], ["N", "2a", 0.0856, 0.8575, 0.189], ["Cl", "2a", 0.1608, 0.7593, 0.593], ["Cl", "2a", 0.4024, 0.3632, 0.9253]], "relaxed_in": "r²SCAN+rVV10", "starting_structure": "a measured one from the Crystallography Open Database"}, "values": {"electron_mass_mₑ": 4.4, "electron_masses_by_direction_mₑ": {"along b": 1.8, "at 3° from the normal to the bc plane": 9.6, "at 3° from c": "over 50"}, "electron_density_of_states_mass_mₑ": 7.1, "effective_density_of_conduction_states_at_300_K_per_cm3": 4.7e+20, "conduction_bottom_at": "zone-boundary point k = (0.5, 0.5, −0.5)", "distance_to_the_next_conduction_band_eV": 0.0, "hole_mass_mₑ": 4.9, "hole_masses_by_direction_mₑ": {"along b": 1.7, "at 22° from [101]": "over 50", "at 9° from [10−1]": "over 50"}, "hole_density_of_states_mass_mₑ": 11, "effective_density_of_valence_states_at_300_K_per_cm3": 9.2e+20, "valence_top_at": "zone-boundary point k = (0.5, 0.5, −0.5)", "distance_to_the_next_valence_band_eV": 0.0}, "ground_state": {"method": "r²SCAN+rVV10", "program": "dft", "energy_above_hull_meV_per_atom": 238, "magnetic_order": "none"}, "notes_on_the_results": {"notes": ["Electrons, whose edge lies at the zone-boundary point k = (0.5, 0.5, −0.5): 1.76 mₑ along b, 9.63 at 3° from the normal to the bc plane and 170 at 3° from c, with a harmonic mean of 4.43. Their density-of-states mass, with all bands and valleys, is 7.09 mₑ. Two bands meet at the edge, to within 5 meV.", "Holes, whose edge lies at the zone-boundary point k = (0.5, 0.5, −0.5): 1.66 mₑ along b, 130 at 22° from [101] and 1800 at 9° from [10−1], with a harmonic mean of 4.91. Their density-of-states mass, with all bands and valleys, is 11.0 mₑ. Two bands meet at the edge, to within 5 meV.", "The remaining notes are on the crystal's structure and ground state.", "Its volume ends 7% smaller than in the measured structure from which it began. The calculation leaves out thermal and zero-point expansion."], "on_the_method": {"known_error": "We have no test on crystals of molecules or on bands as narrow as its electrons' and holes', whose masses depend strongly on the functional, and whose real carriers often hop as small polarons."}}, "run_times": {"this_property": ["r²SCAN+rVV10 single point with band energies, 6 runs (56 atoms, 16 k-points): from 10 s (bands at 1 k-point) to 83 s (bands at 320 k-points) on 16 vCPUs, summing to 4.4 min.", "BoltzTraP2, band interpolation and Boltzmann transport (56 atoms, 4 bands, 179 irreducible k-points): 2 s on 4 vCPUs (AMD EPYC).", "Together these used 71 vCPU-minutes."]}}